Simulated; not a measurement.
{"formula": "SrPdPt2Ga2", "space_group": "P-3m1", "property": "relaxed structure and formation energy", "method": {"name": "r²SCAN", "program": "our DFT code", "known_error": "On alloys and other crystals with few anions or none in our tests, it missed measured formation enthalpies by 0.05 eV per atom and volumes by 1.5% on average. Its competing phases and elements may have used any of our builds. Put on one zero, their energies agreed within 0.13 meV per atom in nine of ten, but about one magnetic run in fifty ended in another state."}, "notes": ["A learned potential took the relaxation's first steps, and DFT finished it. No distortion of lower symmetry was looked for, except any that an order of spins or orbitals brings, so the crystal may be unstable against one.", "The values with spin–orbit coupling rest on a further run, with no atom moved. All the others leave it out. In our tests on six compounds, our DFT code and VASP differed by 0.01 eV per atom on average in the coupling's effect on the formation energy.", "The hull is built from a list of measured and predicted phases of these elements, in the same method. Most of those were relaxed by a learned potential and then loosely by DFT, which in a few left the potential's cell as it was.", "In our tests the cohesive energies of 22 transition metals missed by 0.4 eV per atom on average, and a compound carries its elements' errors in proportion.", "The states at the Fermi level are averaged over about 0.1 eV.", "The formation energy is relative to fcc Sr (ferromagnetic in r²SCAN, unlike the real metal; the moments lower that metal by about 8 meV per Sr atom), fcc Pd (ferromagnetic in r²SCAN, unlike the real metal; the moments lower that metal by about 10 meV per Pd atom), fcc Pt and α-Ga.", "Our list of phases has no other structure of this formula, so none was compared."], "values": {"formation_energy_eV_per_atom": -0.855, "energy_above_hull_meV_per_atom": 48, "cohesive_energy_eV_per_atom": 4.68, "band_gap_eV": 0.0, "states_at_fermi_level_per_eV_per_atom": 0.38, "unenhanced_sommerfeld_coefficient_mJ_per_K2_per_mol_of_atoms": 0.9, "density_g_per_cm3": 10.41, "volume_Å3_per_atom": 19.24, "magnetic_order": "none", "formation_energy_with_spin_orbit_eV_per_atom": -0.83, "band_gap_with_spin_orbit_eV": 0.0, "states_at_fermi_level_with_spin_orbit_per_eV_per_atom": 0.38, "dimensions_of_bonding": 3, "is_polar": false, "nearest_neighbours_Å": {"Pt–Ga": 2.5, "Pd–Ga": 2.78, "Sr–Pt": 3.31}, "neighbours": {"Sr": "6 Pt at 3.31 Å, 6 Ga at 3.42 Å and 2 Pd at 3.55 Å", "Pd": "6 Ga at 2.78 Å, 6 Pt at 2.86 Å and 2 Sr at 3.55 Å", "Pt": "4 Ga (3 at 2.50 and 1 at 2.61 Å), 3 Pd at 2.86 Å and 3 Sr at 3.31 Å", "Ga": "4 Pt (3 at 2.50 and 1 at 2.61 Å), 3 Pd at 2.78 Å and 3 Sr at 3.42 Å"}, "shortest_distances_of_other_pairs_Å": {"Ga–Ga": 3.5, "Pt–Pt": 3.73}, "lowest_mixture_of_other_formulas": [{"formula": "SrPt3Ga2", "space_group": "P6/mmm", "share_of_atoms": 0.667, "formation_energy_eV_per_atom": -0.947, "structure_is_by_analogy": true}, {"formula": "SrPd3Ga2", "space_group": "P6/mmm", "share_of_atoms": 0.333, "formation_energy_eV_per_atom": -0.812, "structure_is_from": "OQMD"}], "energy_above_that_mixture_meV_per_atom": 48}, "structure": {"cell": {"a": 4.33, "c": 7.11}, "sites": [["Sr", "1a", 0, 0, 0], ["Pd", "1b", 0, 0, 0.5], ["Pt", "2d", "1/3", "2/3", 0.3056], ["Ga", "2d", "1/3", "2/3", 0.6726]], "relaxed_in": "r²SCAN", "before_relaxation": {"source": "a calculated one from the Alexandria database", "space_group": "P-3m1", "cell": {"a": 4.376, "c": 7.113}, "sites": [["Sr", "1a", 0, 0, 0], ["Pd", "1b", 0, 0, 0.5], ["Pt", "2d", "1/3", "2/3", 0.3028], ["Ga", "2d", "1/3", "2/3", 0.6724]]}}, "notes_on_the_results": {"notes": ["No lower state came from starting with parallel or opposed spins."]}, "run_times": {"relaxation_and_ground_state": ["The learned potential PET-MAD, first guess at the structure, which DFT may not use (6 atoms): 10 s on 4 vCPUs (AMD EPYC).", "Our DFT code, r²SCAN single point, 9 runs: from 8 s (6 atoms, 320 k-points, light settings) to 21 s (12 atoms, 192 k-points, spin-polarised, light settings) on 4 vCPUs (AMD EPYC), summing to 98 s.", "Our DFT code, r²SCAN single point, 2 runs (12 atoms, spin-polarised, light settings): 12 s (160 k-points) and 16 s (256 k-points) on 16 vCPUs (AMD EPYC).", "Our DFT code, r²SCAN relaxation (6 atoms, 450 k-points, 5 steps): 20 s on 4 vCPUs (AMD EPYC).", "Our DFT code, r²SCAN single point with band energies (6 atoms, 450 k-points, bands at 254 k-points): 31 s on 4 vCPUs (AMD EPYC).", "Our DFT code, r²SCAN single point with density of states (6 atoms, 196 k-points, 1,568-point k-mesh for the density of states): 13 s on 4 vCPUs (AMD EPYC).", "Our DFT code, r²SCAN+SOC single point with density of states (6 atoms, 196 k-points, 1,568-point k-mesh for the density of states): 19 s on 16 vCPUs (AMD EPYC).", "Together these used 24 vCPU-minutes."]}}